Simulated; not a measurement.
{"formula": "Hf3Ge2", "space_group": "P4/mbm", "property": "relaxed structure and ground state", "method": {"name": "r²SCANh", "program": "dft", "in_general": "The crystal is relaxed with density functional theory in a plane-wave PAW code, using r²SCANh, a hybrid of r²SCAN with a tenth of exact exchange, with spin. DFT starts from a learned potential's guess (PET-MAD or PET-OMat) where that lies near the starting structure, and from the starting structure too where the guess goes far. A few collinear magnetic orders are tried wherever a moment survives, and the relaxation keeps the starting symmetry unless such an order lowers it. All this is at 0 K, for perfectly ordered crystals, without zero-point energy, spin–orbit coupling, a Hubbard U or long-range dispersion forces. Here r²SCAN relaxes each crystal first and searches its magnetic orders. r²SCANh then relaxes it again on a coarser k-mesh, and its energy is corrected to the usual mesh by the change that r²SCAN shows between the two. That leaves an error of about 2 meV per atom in an insulator, and up to 20 in a metal. Where both functionals give a crystal no moments and a gap of over 0.15 eV, and r²SCAN shows that the coarser mesh displaces its structure, that is corrected in the same way."}, "notes": ["r²SCANh began from r²SCAN's result, and ran on a coarser k-mesh. Its energy is corrected to the usual mesh by the change that r²SCAN shows between the two, which in a metal leaves it uncertain by 5 to 20 meV per atom."], "values": {"volume_Å3_per_atom": 18.73, "density_g_per_cm3": 12.07, "formation_energy_eV_per_atom": -0.787, "band_gap_eV": 0.0, "magnetic_order": "none"}, "structure": {"cell": {"a": 7.108, "c": 3.707}, "sites": [["Hf", "2a", 0, 0, 0], ["Hf", "4h", 0.1696, 0.6696, 0.5], ["Ge", "4g", 0.369, 0.869, 0]], "relaxed_in": "r²SCANh", "starting_structure": "a calculated one from the Materials Project", "before_relaxation": {"space_group": "P4/mbm", "cell": {"a": 7.1, "c": 3.701}, "sites": [["Hf", "2a", 0, 0, 0], ["Hf", "4h", 0.17, 0.67, 0.5], ["Ge", "4g", 0.3695, 0.8695, 0]]}}, "notes_on_the_results": {"notes": ["Relaxed Hf₃Ge₂: space group P4/mbm, 10 atoms in the primitive cell, 18.73 Å³ per atom, 12.07 g/cm³", "Neighbours: Hf1 has 4 Ge at 2.78 Å and 10 Hf (8 at 3.23 and 2 at 3.71 Å). Hf2 has 6 Ge (2 at 2.73 and 4 at 2.84 Å) and 5 Hf (4 at 3.23 and 1 at 3.41 Å). Ge has 1 Ge at 2.63 Å and 8 Hf (2 at 2.73, 2 at 2.78 and 4 at 2.84 Å).", "Formation energy: −0.787 eV per atom, from hcp Hf (space group P6_3/mmc) and Ge (space group Fd-3m).", "Magnetism: no moments. No lower state with moments came from a search in r²SCAN.", "r²SCAN had relaxed the crystal to 18.75 Å³ per atom.", "Band gap (r²SCANh): none, so it is a metal."]}, "run_times": {"this_calculation": ["r²SCAN single point, 10 runs (10 atoms): from 5 s (64 k-points) to 18 s (180 k-points, spin-polarised, light settings) on 4 vCPUs (AMD EPYC), summing to 2.0 min.", "r²SCAN single point, 4 runs (spin-polarised, light settings): from 10 s (10 atoms, 180 k-points) to 20 s (20 atoms, 96 k-points) on 16 vCPUs (AMD EPYC), summing to 67 s.", "r²SCAN relaxation, 2 runs (10 atoms, 192 k-points, spin-polarised, 5 steps): 16 s each on 16 vCPUs (AMD EPYC).", "r²SCANh relaxation (10 atoms, 64 k-points, 4 steps): 3.0 min on 16 vCPUs (AMD EPYC).", "Together these used 82 vCPU-minutes."]}}